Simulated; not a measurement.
{"formula": "KMgP", "space_group": "P4/nmm", "property": "Seebeck coefficient against doping and temperature", "of": {"carriers": "electrons"}, "method": {"name": "Boltzmann equation at a constant relaxation time, on r²SCAN's bands with spin–orbit coupling", "program": "The DFT code and BoltzTraP2 26.3.1", "known_error": "In our only tests with gaps over 1 eV in r²SCAN, on three oxides and TiCoSb, whose gaps reach 2.2 eV, it fell short of all 14 measured coefficients, typically by a third."}, "notes": ["BoltzTraP2 interpolated the bands from 231 k-points that symmetry leaves distinct, and misses further points near the edges by about 1 meV.", "Each mass is that of one parabolic band with as many electrons and the same conductivity or Seebeck coefficient.", "The values without an axis are for grains of all orientations side by side.", "While one sign of carrier conducts, the coefficient depends on how the relaxation time changes with energy, and not on its length. The second set of values has scattering in proportion to the density of states, which in doped crystals missed measurements by more, nearly always falling short, and sometimes had the wrong sign.", "Doping only moves the Fermi level in the static crystal's bands, which is crude at 10²¹ per cm³. Phonon drag and polarons are left out, and whether the crystal can be so doped or so heated isn't calculated.", "The remaining notes are on the crystal's structure and ground state.", "The gap in r²SCAN is typically 20 to 30% too narrow, by our tests."], "caution": "Some of these results are doubtful; see the notes after them.", "structure": {"origin_choice": 2, "cell": {"a": 4.448, "c": 7.562}, "sites": [["K", "2c", 0.25, 0.25, 0.3602], ["Mg", "2a", 0.75, 0.25, 0], ["P", "2c", 0.25, 0.25, 0.8151]], "relaxed_in": "r²SCAN", "starting_structure": "a calculated one from the Materials Project"}, "values": {"net_doping_per_cm3": [1e+18, 1e+19, 1e+20, 1e+21], "seebeck_coefficient_microvolt_per_K": {"300 K": [-312, -135, -52, null], "600 K": [-411, -224, -107, null], "900 K": [-497, -307, -170, null]}, "seebeck_coefficient_with_scattering_by_density_of_states_microvolt_per_K": {"300 K": [-261, -94, 13, null], "600 K": [-345, -157, -11, null], "900 K": [-400, -207, -44, null]}, "seebeck_coefficient_by_axis_microvolt_per_K": {"a": {"300 K": [-312, -135, -55, null], "600 K": [-413, -226, -111, null], "900 K": [-500, -310, -172, null]}, "c": {"300 K": [-312, -134, -42, null], "600 K": [-407, -219, -96, null], "900 K": [-489, -299, -163, null]}}, "conductivity_over_relaxation_time_1e18_per_ohm_m_s": {"300 K": [0.11, 1.1, 8.4, null], "600 K": [0.1, 0.99, 8.0, null], "900 K": [0.089, 0.87, 7.3, null]}, "conductivity_over_relaxation_time_by_axis_1e18_per_ohm_m_s": {"a": {"300 K": [0.12, 1.2, 9.2, null], "600 K": [0.11, 1.1, 8.8, null], "900 K": [0.097, 0.95, 8.1, null]}, "c": {"300 K": [0.097, 0.94, 6.8, null], "600 K": [0.088, 0.85, 6.3, null], "900 K": [0.074, 0.72, 5.7, null]}}, "fermi_level_above_the_conduction_band_bottom_eV": {"300 K": [-0.03, 0.06, 0.26, null], "600 K": [-0.11, 0.02, 0.23, null], "900 K": [-0.23, -0.05, 0.19, null]}, "conductivity_mass_in_electron_masses": {"300 K": [0.25, 0.26, 0.34, null], "600 K": [0.28, 0.28, 0.35, null], "900 K": [0.32, 0.32, 0.38, null]}, "seebeck_mass_in_electron_masses": {"300 K": [0.24, 0.24, 0.38, null], "600 K": [0.26, 0.27, 0.42, null], "900 K": [0.34, 0.36, 0.53, null]}, "highest_power_factor_over_relaxation_time_1e10_W_per_m_K2_s": {"300 K": 8.4, "600 K": 30, "900 K": 61}, "doping_at_that_power_factor_per_cm3": {"300 K": 6e+20, "600 K": 7e+20, "900 K": 9e+20}, "seebeck_coefficient_at_that_power_factor_microvolt_per_K": {"300 K": -48, "600 K": -86, "900 K": -115}, "with_a_coefficient_of_at_least_100_microvolt_per_K": {"highest_power_factor_over_relaxation_time_1e10_W_per_m_K2_s": {"300 K": 2.0, "600 K": 11}, "doping_at_that_power_factor_per_cm3": {"300 K": 1e+19, "600 K": 1e+20}, "seebeck_coefficient_at_that_power_factor_microvolt_per_K": {"300 K": -135, "600 K": -100}}, "gap_of_these_bands_eV": 2.29}, "ground_state": {"method": "r²SCAN", "program": "dft", "energy_above_hull_meV_per_atom": 0, "magnetic_order": "none"}, "notes_on_the_results": {"notes": ["The bands have a gap of 2.29 eV, against a gap of 2.30 eV without spin–orbit coupling.", "Within 0.3 eV of their bottom, the conduction bands have minima at Γ (one valley) and at Γ (one valley, 0.24 eV higher).", "A null Seebeck coefficient at one doping is where the Fermi level would lie over 0.5 eV beyond the gap, which wasn't calculated.", "The highest power factor is sought among the dopings of 10¹⁷ to 10²¹ per cm³ that give the coefficient the carriers' own sign, and leave the Fermi level within 0.5 eV of the gap. At 300, 600 and 900 K it is still rising at one of those limits. At 300 and 600 K its coefficient is under 100 μV/K in size, so the carriers' own conduction of heat would leave a poor thermoelectric."]}, "run_times": {"this_property": ["r²SCAN+SOC single point with band energies, 3 runs (6 atoms, 75 k-points): from 6 s (bands at 40 k-points) to 12 s (bands at 106 k-points) on 16 vCPUs (AMD EPYC), summing to 28 s.", "BoltzTraP2, band interpolation and Boltzmann transport (6 atoms, 7 bands, 231 irreducible k-points): 5 s on 4 vCPUs (AMD EPYC).", "BoltzTraP2, band interpolation and search for valleys (6 atoms, 7 bands, 231 irreducible k-points): 4 s on 4 vCPUs (AMD EPYC).", "Together these used 8.1 vCPU-minutes."]}}